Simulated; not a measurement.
{"material": "amorphous SiO₂/largely crystalline HfO₂ with an oxide layer of Sr", "family": "dipole layers between amorphous silica and largely crystalline hafnia", "design": {"dopant": "Sr", "codopant": null, "share": 50}, "added_cations_1e14_per_cm2": {"Sr": 7.26}, "method": "Learned potentials made this structure. NEP89 quenched the two films, and PET-MAD relaxed them, and then, with every mass set to 25 u, melted the middle of the stack at 5000 K, held it at 3200 K for 4.5 ps, cooled it to 1400 K in 9 ps and then to 100 K, and relaxed it. r²SCAN at 500 eV (PAW, Γ point, dipole correction) then relaxed it for up to 12 steps, towards 0.12 eV/Å. Atoms tagged 0 stayed where the potentials put them, and those tagged 2 moved as one body. The undoped stacks' and crystalline oxides' values were calculated beforehand in the DFT code, with the same PAW files. A threshold shift is the vacuum step of a blank, which is the same stack with a layer of HfO₂, less this stack's.", "check_against_measurements": "This method missed its check: for six elements, differences between mean shifts were 0.32 V off, where 0.25 was allowed and predicting no change gives 0.44. That supports a large change's direction, and not its size. The other quantities are unchecked. Measured with Sr alone, in other stacks: the most negative of five caps of unknown dose (Kirsch et al., Applied Physics Letters, 2008), whose shifts were 0.25 to 0.6 V in size (Sivasubramani et al., VLSI Symposium 2007).", "limits": "There is no silicon channel, gate metal or fixed charge, and the layer was put at the interface by hand. The potentials have no explicit long-range electrostatics. PET-MAD's energies favour large dipoles more than r²SCAN's do, so it probably exaggerates differences between layers. The slab's free faces can set its gap. The melt's height is fixed by an assumed volume for each oxide, which the added thickness mostly repeats.", "note": "This is one small glass. Its step scatters from glass to glass by 0.6 to 1.2 V, depending on the layer, so only the mean of many is a prediction. A state's shares are as the DFT code divides it among the atoms, and another division would give other shares.", "zero_of_the_shifts": "The blank only adds HfO₂ to HfO₂, which should shift nothing, yet its vacuum step lies 0.26 ± 0.05 V from that of the stack with no layer, for an unknown cause. So the zero of these shifts is unsure by about that much, and those from the blank were mostly more negative than the measured ones.", "threshold_shift_of_all_cells_V": {"mean": -1.185, "standard_error": 0.085, "cells": 127, "mean_from_the_stack_with_no_layer": -0.909}, "r2SCAN": {"vacuum_step_hafnia_less_silica_eV": 0.368, "slab_gap_eV": 3.057, "highest_filled_state_shares": {"O": 0.94, "Si": 0.0, "Hf": 0.02, "Sr": 0.04}, "lowest_empty_state_shares": {"O": 0.7, "Si": 0.22, "Hf": 0.01, "Sr": 0.07}, "threshold_shift_V": -2.193, "largest_force_left_eV_per_angstrom": 0.077, "dopants": {"Sr": {"effective_coordination_number": 4.72, "oxygen_bond_angstrom": 2.488, "share_of_its_oxygens_on_Si": 0.4, "share_of_its_oxygens_on_Hf": 0.56}}, "Si_O_Si_bridges": 45, "oxygens_on_one_Si": 6, "O_O_bonds": 0}, "structure_from_the_learned_potentials": {"cell_angstrom": [10.5, 10.5, 29.0], "elements": "O Si O O O O O O Si Si O O O Si O O O Si O O Si O O O Si Si O Si Si Si Si O O O O O O Si Si O Si O Si O O O O O Si Si O O O Si O O O Si O O Si O Si O O Si Si O O O O O Hf O O O Hf O O O O O O O O O Hf O Hf O O O O O O O Hf O O O O O Hf O Hf O O O Hf O Hf Hf Hf O O O Hf O Hf Hf O O O Hf Hf O Hf O Hf O O Hf O O O Hf O Hf Hf Hf O Hf O O O O O O Sr Sr Sr O O Sr Sr O Sr O Sr Sr", "tags": "1100001100011111010100011011000110001000100101011100010010010101011010002121112222112222121221221112211112122222121211112112212221221111121221111111111111111111", "positions_angstrom": [[0.147, 2.341, 10.211], [0.748, 1.157, 9.279], [7.84, 9.416, 5.659], [8.157, 5.403, 7.449], [1.144, 0.239, 5.906], [3.814, 4.537, 5.647], [6.225, 8.858, 10.398], [6.322, 0.866, 9.809], [5.002, 1.686, 6.182], [2.759, 5.348, 6.609], [5.724, 2.92, 5.436], [3.971, 7.889, 18.073], [4.031, 9.836, 9.484], [2.977, 9.912, 10.76], [6.197, 4.651, 12.22], [8.315, 2.292, 11.794], [7.448, 3.324, 8.957], [9.127, 5.998, 11.128], [1.737, 1.59, 8.028], [3.752, 10.466, 12.019], [8.158, 5.497, 5.821], [0.932, 2.723, 5.708], [3.029, 6.828, 6.028], [9.268, 4.931, 9.893], [0.604, 8.106, 11.345], [9.995, 9.21, 8.712], [10.121, 8.719, 10.218], [9.886, 2.176, 11.795], [6.322, 9.556, 6.226], [4.019, 7.942, 6.644], [8.679, 4.283, 8.499], [5.133, 5.663, 10.039], [2.16, 8.45, 11.092], [1.177, 5.092, 6.508], [6.14, 9.698, 7.843], [0.122, 8.522, 5.663], [10.496, 8.59, 12.781], [4.744, 5.787, 8.506], [5.435, 4.437, 5.89], [9.903, 0.354, 8.761], [6.952, 5.808, 13.118], [5.652, 0.36, 5.565], [0.051, 3.935, 6.286], [6.534, 5.743, 14.635], [9.838, 3.474, 7.681], [5.218, 3.085, 10.252], [8.956, 8.503, 7.699], [1.739, 0.321, 10.23], [9.444, 9.896, 12.934], [6.15, 2.351, 9.119], [4.578, 7.365, 8.08], [5.369, 8.294, 5.812], [9.338, 4.465, 5.332], [7.25, 8.229, 11.448], [8.583, 6.984, 5.421], [2.973, 9.179, 6.553], [10.256, 0.603, 12.235], [1.333, 9.26, 6.51], [5.412, 1.902, 7.727], [3.631, 4.39, 11.955], [9.041, 8.372, 6.077], [6.526, 7.336, 12.587], [1.845, 1.586, 6.409], [8.171, 7.186, 10.6], [5.596, 4.886, 7.453], [4.994, 4.458, 11.161], [5.642, 9.927, 9.352], [3.397, 1.702, 5.999], [0.225, 6.484, 11.305], [3.217, 5.222, 8.192], [0.969, 8.95, 8.067], [6.674, 5.241, 5.192], [6.512, 7.764, 23.382], [8.045, 9.481, 12.131], [10.468, 6.026, 23.755], [1.551, 4.418, 17.891], [7.994, 9.337, 18.383], [9.328, 2.568, 20.1], [2.41, 9.522, 23.803], [5.215, 9.513, 23.752], [2.729, 4.266, 21.979], [0.009, 4.277, 21.792], [3.971, 9.498, 20.236], [4.038, 2.526, 20.214], [2.411, 6.016, 23.796], [7.984, 0.767, 21.991], [6.51, 0.765, 23.379], [7.656, 9.518, 23.808], [0.382, 4.302, 19.614], [0.015, 0.768, 21.795], [1.444, 7.68, 17.564], [10.461, 2.529, 23.746], [2.734, 0.767, 21.987], [1.376, 6.133, 19.759], [5.265, 7.758, 21.794], [7.987, 7.771, 21.998], [2.469, 9.628, 17.304], [4.107, 4.044, 17.896], [6.967, 4.519, 18.872], [5.258, 4.263, 21.786], [2.404, 2.521, 23.797], [3.759, 0.839, 18.053], [4.922, 0.737, 19.68], [9.373, 9.404, 20.135], [2.501, 2.574, 17.755], [0.017, 7.783, 21.803], [2.406, 2.515, 15.82], [7.981, 4.273, 21.985], [3.849, 6.016, 22.269], [7.652, 2.518, 23.797], [9.099, 6.021, 22.282], [1.261, 4.27, 23.375], [2.779, 6.102, 17.826], [5.264, 0.76, 21.791], [1.362, 9.583, 19.383], [5.214, 6.009, 23.747], [5.136, 7.923, 19.646], [8.983, 0.68, 18.288], [0.365, 7.878, 19.545], [8.297, 5.987, 18.562], [5.21, 2.516, 23.744], [3.976, 9.679, 15.965], [9.295, 6.058, 20.183], [1.267, 7.771, 23.385], [1.261, 0.77, 23.38], [4.336, 5.97, 19.965], [3.85, 9.517, 22.274], [7.657, 6.014, 23.806], [9.094, 2.522, 22.272], [7.989, 2.376, 16.481], [10.466, 9.529, 23.766], [3.845, 2.517, 22.268], [1.123, 0.995, 17.734], [6.256, 2.07, 18.906], [9.437, 4.372, 18.09], [8.097, 2.689, 18.356], [6.324, 9.744, 19.388], [6.507, 4.266, 23.374], [0.158, 0.787, 19.549], [9.103, 9.522, 22.286], [2.735, 7.769, 21.99], [5.141, 4.092, 19.553], [1.28, 9.851, 15.745], [9.36, 7.719, 18.012], [8.541, 5.623, 12.597], [9.16, 10.104, 14.467], [5.058, 1.863, 14.315], [0.312, 3.187, 12.618], [2.964, 0.594, 14.246], [10.238, 8.17, 15.629], [10.186, 1.452, 15.736], [3.441, 6.073, 16.031], [1.346, 2.544, 19.678], [5.908, 0.911, 16.279], [1.519, 4.296, 10.959], [6.79, 7.333, 18.616], [6.226, 1.346, 12.365], [7.277, 9.328, 16.605], [4.178, 4.092, 14.749], [5.375, 7.697, 15.937]]}, "structure_after_r2SCAN": {"cell_angstrom": [10.5, 10.5, 29.0], "elements": "O Si O O O O O O Si Si O O O Si O O O Si O O Si O O O Si Si O Si Si Si Si O O O O O O Si Si O Si O Si O O O O O Si Si O O O Si O O O Si O O Si O Si O O Si Si O O O O O Hf O O O Hf O O O O O O O O O Hf O Hf O O O O O O O Hf O O O O O Hf O Hf O O O Hf O Hf Hf Hf O O O Hf O Hf Hf O O O Hf Hf O Hf O Hf O O Hf O O O Hf O Hf Hf Hf O Hf O O O O O O Sr Sr Sr O O Sr Sr O Sr O Sr Sr", "tags": "1100001100011111010100011011000110001000100101011100010010010101011010002121112222112222121221221112211112122222121211112112212221221111121221111111111111111111", "positions_angstrom": [[0.231, 2.33, 10.256], [0.771, 1.145, 9.286], [7.84, 9.416, 5.659], [8.157, 5.403, 7.449], [1.144, 0.239, 5.906], [3.814, 4.537, 5.647], [6.243, 8.85, 10.397], [6.346, 0.857, 9.789], [5.002, 1.686, 6.182], [2.759, 5.348, 6.609], [5.724, 2.92, 5.436], [4.204, 8.084, 17.773], [4.046, 9.809, 9.402], [3.018, 9.87, 10.695], [6.334, 4.598, 12.125], [8.405, 2.301, 11.746], [7.448, 3.324, 8.957], [9.17, 5.989, 11.064], [1.737, 1.59, 8.028], [3.838, 10.417, 11.918], [8.158, 5.497, 5.821], [0.932, 2.723, 5.708], [3.029, 6.828, 6.028], [9.293, 4.902, 9.867], [0.672, 8.047, 11.266], [9.995, 9.21, 8.712], [10.141, 8.673, 10.194], [9.947, 2.027, 11.798], [6.322, 9.556, 6.226], [4.019, 7.942, 6.644], [8.679, 4.283, 8.499], [5.179, 5.654, 10.021], [2.218, 8.398, 10.996], [1.177, 5.092, 6.508], [6.14, 9.698, 7.843], [0.122, 8.522, 5.663], [10.573, 8.471, 12.717], [4.744, 5.787, 8.506], [5.435, 4.437, 5.89], [9.903, 0.354, 8.761], [7.054, 5.731, 13.07], [5.652, 0.36, 5.565], [0.051, 3.935, 6.286], [6.68, 5.668, 14.59], [9.838, 3.474, 7.681], [5.215, 3.073, 10.234], [8.956, 8.503, 7.699], [1.771, 0.276, 10.19], [9.514, 9.768, 12.885], [6.153, 2.345, 9.115], [4.578, 7.365, 8.08], [5.369, 8.294, 5.812], [9.338, 4.465, 5.332], [7.26, 8.16, 11.418], [8.583, 6.984, 5.421], [2.973, 9.179, 6.553], [10.231, 0.412, 12.012], [1.333, 9.26, 6.51], [5.412, 1.902, 7.727], [3.726, 4.441, 11.979], [9.041, 8.372, 6.077], [6.546, 7.236, 12.532], [1.845, 1.586, 6.409], [8.185, 7.148, 10.534], [5.596, 4.886, 7.453], [5.063, 4.449, 11.149], [5.655, 9.919, 9.353], [3.397, 1.702, 5.999], [0.286, 6.429, 11.199], [3.217, 5.222, 8.192], [0.969, 8.95, 8.067], [6.674, 5.241, 5.192], [6.691, 7.89, 23.047], [8.078, 9.358, 12.151], [10.647, 6.151, 23.42], [1.826, 4.56, 17.684], [8.184, 9.449, 18.012], [9.496, 2.688, 19.775], [2.589, 9.648, 23.468], [5.394, 9.639, 23.417], [2.908, 4.392, 21.644], [0.188, 4.403, 21.457], [4.183, 9.632, 19.903], [4.21, 2.655, 19.858], [2.59, 6.142, 23.462], [8.164, 0.893, 21.656], [6.69, 0.89, 23.044], [7.836, 9.644, 23.474], [0.562, 4.436, 19.317], [0.194, 0.894, 21.46], [1.681, 7.814, 17.371], [10.64, 2.655, 23.411], [2.914, 0.892, 21.652], [1.567, 6.27, 19.505], [5.444, 7.884, 21.459], [8.166, 7.897, 21.663], [2.71, 9.765, 17.075], [4.385, 4.099, 17.517], [7.192, 4.651, 18.528], [5.437, 4.389, 21.451], [2.584, 2.646, 23.462], [3.986, 0.957, 17.76], [5.154, 0.858, 19.387], [9.542, 9.523, 19.798], [2.702, 2.675, 17.562], [0.196, 7.908, 21.468], [2.544, 2.657, 15.626], [8.16, 4.398, 21.651], [4.028, 6.141, 21.934], [7.831, 2.644, 23.462], [9.278, 6.147, 21.947], [1.44, 4.396, 23.04], [3.024, 6.253, 17.675], [5.443, 0.886, 21.456], [1.555, 9.71, 19.162], [5.393, 6.135, 23.412], [5.38, 8.074, 19.33], [9.18, 0.8, 17.939], [0.545, 8.013, 19.26], [8.515, 6.11, 18.181], [5.389, 2.642, 23.41], [4.17, 9.831, 15.685], [9.472, 6.184, 19.828], [1.446, 7.897, 23.05], [1.44, 0.896, 23.045], [4.513, 6.083, 19.536], [4.029, 9.643, 21.939], [7.836, 6.14, 23.472], [9.274, 2.648, 21.937], [8.163, 2.498, 16.152], [10.646, 9.655, 23.431], [4.024, 2.643, 21.933], [1.354, 1.078, 17.478], [6.459, 2.219, 18.603], [9.67, 4.484, 17.742], [8.301, 2.824, 18.017], [6.556, 9.877, 19.103], [6.686, 4.391, 23.039], [0.321, 0.892, 19.247], [9.282, 9.647, 21.951], [2.914, 7.895, 21.656], [5.374, 4.185, 19.2], [1.516, 9.931, 15.507], [9.568, 7.849, 17.636], [8.648, 5.608, 12.546], [9.351, 10.053, 14.408], [5.176, 1.99, 14.119], [0.41, 2.833, 12.8], [3.087, 0.771, 14.074], [10.712, 8.096, 15.409], [10.39, 1.548, 15.478], [3.563, 6.253, 15.828], [1.504, 2.66, 19.391], [6.042, 1.06, 16.08], [1.55, 4.209, 11.283], [7.029, 7.466, 18.318], [6.37, 1.284, 12.335], [7.305, 9.49, 16.324], [4.405, 4.192, 14.811], [5.515, 7.855, 15.64]]}, "run_times": ["melt and quench of 2 cells with the learned potential PET-MAD, 64 runs (160 atoms): 2,060 to 5,392 s each on 4 vCPUs (AMD EPYC, Intel Xeon).", "r²SCAN relaxation, 127 runs (160 atoms): 83 to 706 s each on 16 vCPUs (AMD EPYC, Intel Xeon).", "HSE06 single point, 4 runs (160 atoms): 406 to 810 s each on 16 vCPUs (AMD EPYC, Intel Xeon)."]}